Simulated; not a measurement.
{"formula": "Sc2Te", "space_group": "Immm", "property": "relaxed structure and formation energy", "method": {"name": "r²SCAN", "program": "dft", "known_error": "On compounds other than oxides and halides in our tests, it missed measured formation enthalpies by 0.06 eV per atom and volumes by 1.6% on average. Its competing phases and elements may have used any of our builds. Put on one zero, their energies agreed within 0.13 meV per atom in nine of ten, but about one magnetic run in fifty ended in another state."}, "notes": ["A learned potential took the relaxation's first steps, and DFT finished it. No distortion of lower symmetry was looked for, except any that an order of spins or orbitals brings, so the crystal may be unstable against one.", "The values with spin–orbit coupling rest on a further run, with no atom moved and the spins started along c. All the others leave it out.", "The hull is built from a list of measured and predicted phases of these elements, in the same method. Most of those were relaxed by a learned potential and then loosely by DFT, which in a few left the potential's cell as it was.", "In our tests the cohesive energies of 22 transition metals missed by 0.4 eV per atom on average, and a compound carries its elements' errors in proportion.", "The states at the Fermi level are averaged over about 0.1 eV.", "A label such as Sc1 counts that element's sites, in the structure's order.", "The formation energy is relative to hcp Sc (ferromagnetic in r²SCAN, unlike the real metal; the moments lower that metal by about 40 meV per Sc atom) and trigonal Te.", "r²SCAN can give a metal moments that are too large, or that the real one lacks, and can choose the wrong order."], "values": {"formation_energy_eV_per_atom": -0.871, "energy_above_hull_meV_per_atom": 54, "cohesive_energy_eV_per_atom": 4.31, "band_gap_eV": 0.0, "states_at_fermi_level_per_eV_per_atom": 0.56, "unenhanced_sommerfeld_coefficient_mJ_per_K2_per_mol_of_atoms": 1.33, "density_g_per_cm3": 4.98, "volume_Å3_per_atom": 24.17, "magnetic_order": "antiferromagnetic", "kind_of_order_is_decided_in_this_method": true, "net_moment_μB_per_formula_unit": 0.0, "formation_energy_with_spin_orbit_eV_per_atom": -0.864, "band_gap_with_spin_orbit_eV": 0.0, "states_at_fermi_level_with_spin_orbit_per_eV_per_atom": 0.56, "dimensions_of_bonding": 3, "is_polar": false, "nearest_neighbours_Å": {"Sc–Sc": 2.87, "Sc–Te": 2.96}, "neighbours": {"Sc1": "6 Sc (1 at 2.87, 1 at 3.07 and 4 at 3.32 Å) and 4 Te at 3.06 Å", "Sc2": "4 Te (2 at 2.96 and 2 at 3.01 Å) and 4 Sc at 3.32 Å", "Te": "8 Sc (2 at 2.96, 2 at 3.01 and 4 at 3.06 Å)"}, "lowest_mixture_of_other_formulas": [{"formula": "Sc8Te3", "space_group": "C2/m", "share_of_atoms": 0.524, "formation_energy_eV_per_atom": -0.761, "structure_is_from": "the Materials Project"}, {"formula": "Sc3Te2", "space_group": "Pnma", "share_of_atoms": 0.476, "formation_energy_eV_per_atom": -1.089, "structure_is_from": "Alexandria"}], "energy_above_that_mixture_meV_per_atom": 46}, "structure": {"cell": {"a": 3.748, "b": 5.947, "c": 13.01}, "sites": [["Sc", "4g", 0, 0.2584, 0], ["Sc", "4i", 0, 0, 0.3203], ["Te", "4j", 0.5, 0, 0.1439]], "relaxed_in": "r²SCAN", "before_relaxation": {"source": "a calculated one from the Alexandria database", "space_group": "C2/m", "cell": {"a": 14.175, "b": 3.725, "c": 5.972, "beta": 113.41}, "sites": [["Sc", "4i", 0.0018, 0, 0.261], ["Sc", "4i", 0.3208, 0, 0.3303], ["Te", "4i", 0.357, 0, 0.8654]]}}, "notes_on_the_results": {"notes": ["The crystal's relaxation began in space group C2/m with 6 atoms in the primitive cell, and ended within 0.03 Å of the higher symmetry of space group Immm.", "Through its 4 Te, Sc1 shares a face with 1 Sc, edges with 6 Sc, and corners with 12 Sc (Sc–Te–Sc 66 to 149°). Through its 4 Te, Sc2 shares edges with 6 Sc, and corners with 16 Sc (Sc–Te–Sc 66 to 162°).", "The crystal lies 54 meV per atom above another structure of this formula, one from the Materials Project in space group Pnma. That structure has a formation energy of −0.924 eV per atom and 23.7 Å³ per atom, and is listed with 36 atoms in its primitive cell. On its own mesh of k-points, that structure's gap is zero in r²SCAN. The Materials Project or the COD lists a sample in that space group."]}, "run_times": {"relaxation_and_ground_state": ["The learned potential PET-MAD, first guess at the structure, which DFT may not use (6 atoms): 14 s on 4 vCPUs (AMD EPYC).", "r²SCAN single point, 2 runs (6 atoms): 13 s (405 k-points, light settings) and 14 s (64 k-points, spin-polarised) on 4 vCPUs (AMD EPYC).", "r²SCAN single point, 16 runs (spin-polarised): from 7 s (6 atoms, 432 k-points, light settings) to 39 s (12 atoms, 480 k-points) on 16 vCPUs (AMD EPYC), summing to 5.7 min.", "r²SCAN relaxation, 8 runs: from 19 s (6 atoms, 300 k-points, spin-polarised, 7 steps) to 60 s (6 atoms, 960 k-points, spin-polarised, 6 steps) on 16 vCPUs (AMD EPYC), summing to 5.0 min.", "r²SCAN single point with band energies (12 atoms, 480 k-points, bands at 236 k-points, spin-polarised): 60 s on 16 vCPUs (AMD EPYC).", "r²SCAN single point with density of states (12 atoms, 80 k-points, 640-point k-mesh for the density of states, spin-polarised): 24 s on 16 vCPUs (AMD EPYC).", "r²SCAN+SOC single point with density of states (12 atoms, 80 k-points, 640-point k-mesh for the density of states): 1.8 min on 16 vCPUs (AMD EPYC).", "Together these used 3.7 vCPU-hours."]}}